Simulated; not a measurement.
{"formula": "SrGa2S4", "space_group": "Fddd", "property": "a calculation that gave no result", "of": "a U for most anions' p and metals' d shells, and the gap", "method": {"name": "ACBN0, starting from the crystal as relaxed in r²SCAN", "program": "Octopus 16.4", "in_general": "ACBN0 gives most anions' p shells and most metals' filled or filling d shells a U, from their Hartree–Fock energy, self-consistently in PBEsol without spin–orbit coupling. Its orbitals aren't orthogonalised, which can change gaps by 1 eV. A magnet starts from its ground state's order, and its orbitals' states aren't searched. On 67 crystals, four magnetic, our tests missed measured gaps by 0.5 eV on average, and by up to 2.4. Our own scripts read the gaps from them."}, "notes": ["Its times may leave out other runs that it had begun."], "structure": {"origin_choice": 2, "cell": {"a": 12.257, "b": 20.592, "c": 21.041}, "sites": [["Sr", "8a", 0.125, 0.125, 0.125], ["Sr", "8b", 0.125, 0.125, 0.625], ["Sr", "16g", 0.125, 0.125, 0.3733], ["Ga", "32h", 0.0858, 0.3037, 0.2498], ["Ga", "32h", 0.1235, 0.2627, 0.7505], ["S", "32h", 0.0011, 0, 0.9182], ["S", "32h", 0.0012, 0.2503, 0.6685], ["S", "32h", 0.0062, 0.3451, 0.499], ["S", "32h", 0.0149, 0.0773, 0.751]], "relaxed_in": "r²SCAN", "starting_structure": "a calculated one from the Materials Project"}, "notes_on_the_results": {"notes": ["The calculation was stopped at our limit on time or memory, which doesn't show that ACBN0 fails here."]}, "run_times": {"this_calculation": ["Octopus, PBEsol ACBN0 self-consistent DFT+U ground state, unfinished (56 atoms, 2×2×2 k-mesh, 72×72×72 real-space grid): 44 min on 60 vCPUs (Intel Xeon)."]}}